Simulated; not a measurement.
{"formula": "AgInTe2", "space_group": "I-42d", "property": "relaxed structure and ground state", "method": {"name": "optB86b-vdW", "program": "VASP 6.6.1", "in_general": "The crystal is relaxed with density functional theory in VASP, a plane-wave PAW code, using optB86b-vdW, a nonlocal van der Waals functional, with spin. DFT starts from a learned potential's guess (PET-MAD or PET-OMat) where that lies near the starting structure, and from the starting structure too where the guess goes far. A few collinear magnetic orders are tried wherever a moment survives, and the relaxation keeps the starting symmetry unless such an order lowers it. All this is at 0 K, for perfectly ordered crystals, without zero-point energy, spin–orbit coupling or a Hubbard U. VASP gives the energies, forces and stresses, and our own optimiser moves the atoms and the cell, with the stress corrected for the finite cutoff."}, "values": {"volume_Å3_per_atom": 33.98, "density_g_per_cm3": 5.84, "formation_energy_eV_per_atom": -0.199, "band_gap_eV": 0.0, "magnetic_order": "none"}, "structure": {"cell": {"a": 6.499, "c": 12.871}, "sites": [["Ag", "4a", 0, 0, 0], ["In", "4b", 0, 0, 0.5], ["Te", "8d", 0.2425, 0.25, 0.125]], "relaxed_in": "optB86b-vdW", "starting_structure": "a measured one from the Crystallography Open Database", "before_relaxation": {"space_group": "I-42d", "cell": {"a": 6.467, "c": 12.633}, "sites": [["Ag", "4a", 0, 0, 0], ["In", "4b", 0, 0, 0.5], ["Te", "8d", 0.2618, 0.25, 0.125]]}}, "measured": ["Measured at an unlisted temperature: a = 6.467 Å and c = 12.633 Å (Kasiviswanathan et al., Journal of Materials Science Letters, 1986; COD 1509412). The relaxed volume is 2.9% larger. In the measured cell, the relaxed fractional coordinates put every atom within 0.13 Å of its measured place."], "notes_on_the_results": {"notes": ["Relaxed AgInTe₂: space group I-42d, 8 atoms in the primitive cell, 33.98 Å³ per atom, 5.84 g/cm³", "Neighbours: Ag has 4 Te at 2.78 Å [AgTe₄ tetrahedron]. In has 4 Te at 2.83 Å [InTe₄ tetrahedron]. Te has 2 Ag at 2.78 Å and 2 In at 2.83 Å.", "Formation energy: −0.199 eV per atom, from fcc Ag (space group Fm-3m), tetragonal In (space group I4/mmm) and trigonal Te (space group P3_121).", "Magnetism: no moments. No lower state came from starting with parallel spins.", "Band gap (optB86b-vdW): none, or under 0.05 eV, as the valence and conduction bands touch or nearly do. They are at most 0.03 eV apart, and the search goes no further. The density of states at the Fermi level, averaged over about 0.1 eV, is under 0.02 per eV per atom."]}, "run_times": {"this_calculation": ["VASP, optB86b-vdW single point, 4 runs (8 atoms): from 42 s (5×5×5 k-mesh, light settings) to 3.6 min (16 k-points, spin-polarised, light settings) on 16 vCPUs (AMD EPYC), summing to 7.5 min.", "The learned potential PET-OMat, finite-difference Hessian to precondition DFT's relaxation (8 atoms): 12 s on 4 vCPUs (Intel Xeon).", "VASP, optB86b-vdW relaxation (8 atoms, 75 k-points, 3 steps): 2.0 min on 16 vCPUs (AMD EPYC).", "VASP, optB86b-vdW single point with band energies (8 atoms, 200 k-points, bands at 210 k-points): 6.2 min on 16 vCPUs (Intel Xeon).", "Together these used 4.2 vCPU-hours."]}}